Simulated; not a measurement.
{"formula": "K5NaP2", "space_group": "P6_3/mmc", "property": "refractive index and optical absorption", "method": {"name": "r²SCAN+rVV10 by independent particles, moved to HSE06's gap, without excitons, local fields, phonons or spin–orbit coupling", "program": "dft", "known_error": "In our tests on 54 crystals with direct gaps over 1.2 eV, it missed the refractive index measured below the gap by 3% on average, while Abbe numbers were about a quarter too high, and absorption near the edge was often only half the measured."}, "caution": "Some of these results are doubtful; see the notes after them.", "values": {"refractive_index_at_long_wavelengths": 2.55, "electronic_permittivity": 6.51, "refractive_index_at_589_nm": 2.65, "refractive_index_at_589_nm_by_polarisation": {"across c": 2.15, "along c": 3.47}, "birefringence_at_long_wavelengths": 0.249, "birefringence_at_589_nm": 1.321, "abbe_number": null, "onset_of_direct_absorption_at_1_per_μm_eV": 0.9, "onset_above_band_gap_eV": 0.18, "onset_of_direct_absorption_at_10_per_μm_eV": 1.7, "direct_absorption_at_589_nm_per_μm": 26, "efficiency_of_an_ideal_solar_cell_0.5_μm_thick_by_direct_absorption_percent": 21.0}, "structure": {"cell": {"a": 5.702, "c": 19.714}, "sites": [["K", "2c", "1/3", "2/3", 0.25], ["K", "4e", 0, 0, 0.1209], ["K", "4f", "1/3", "2/3", 0.0514], ["Na", "2d", "1/3", "2/3", 0.75], ["P", "4f", "1/3", "2/3", 0.6154]], "relaxed_in": "r²SCAN+rVV10", "starting_structure": "a calculated one from the Alexandria database"}, "ground_state": {"method": "r²SCAN+rVV10", "program": "dft", "energy_above_hull_meV_per_atom": 57, "magnetic_order": "none"}, "notes_on_the_results": {"notes": ["Every transition is moved up by 0.23 eV, which makes the least direct gap 0.80 eV, as in HSE06. The band gap in HSE06 is 0.72 eV, and without phonons nothing is absorbed between the two.", "The transition across r²SCAN+rVV10's least direct gap, at Γ, is forbidden or nearly so: its Kane energy 2|p|²/m is under 0.01 eV. The first transition at that point whose mean Kane energy is 1 eV or more lies 0.09 eV higher.", "Some polarisation reaches 1 per μm at 0.85 eV, and at 0.94 eV all of them do, a spread of 0.09 eV. By axis, it is first reached at 0.94 eV across c and 0.85 eV along c.", "Up to 8 eV, the mean ε₂, smoothed by 0.1 eV, has 5 peaks, of which the lowest in energy and the most prominent are 5.1 at 2.0 eV, 7.3 at 2.6 eV, 7.5 at 3.0 eV and 5.7 at 4.3 eV.", "Light of 589 nm lies above the direct gap, so the index there is the real part of a complex one, which we haven't tested and which can change fast with the wavelength. The mean index rises by 0.1490 from 656 to 486 nm, for an Abbe number of 10.8, which doesn't count, since the crystal absorbs at or near those wavelengths.", "Sunlight (AM1.5G) offers 59.5 mA/cm² above the band gap of 0.72 eV, of which a film 500 nm thick on a mirror, with no reflection at its front, absorbs 51.9 by direct transitions. With only the radiative loss of a perfect absorber with that gap, a film's efficiency would be 21.0%.", "The onsets share the error of HSE06's gap. In our tests on 27 semiconductors to which it gave under 1 eV, HSE06 missed the measured gap by 0.2 eV on average.", "The remaining notes are on the crystal's structure and ground state.", "In r²SCAN+rVV10, a gap as narrow as this crystal's is often half the real one, or less."]}, "run_times": {"this_property": ["HSE06 single point with band energies (16 atoms, 50 k-points, bands at 4 k-points): 28 s on 32 vCPUs (Intel Xeon).", "r²SCAN+rVV10 single point with independent-particle optics (16 atoms, 72 k-points, 159 bands, k·p interpolation between the k-points): 59 s on 4 vCPUs (Intel Xeon).", "r²SCAN+rVV10 single point with independent-particle optics (16 atoms, 72 k-points, 1 k-point for the optics, 27 empty bands): 44 s on 4 vCPUs (Intel Xeon).", "Together these used 22 vCPU-minutes."]}}